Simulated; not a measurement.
{"formula": "Sr4V2O4(Se2O5)(SeO3)4", "space_group": "Fdd2", "property": "relaxed structure and ground state", "method": {"name": "vdW-DF3-opt2", "program": "VASP 6.6.1", "in_general": "The crystal is relaxed with density functional theory in VASP, a plane-wave PAW code, using vdW-DF3-opt2, a nonlocal van der Waals functional, with spin. DFT starts from a learned potential's guess (PET-MAD or PET-OMat) where that lies near the starting structure, and from the starting structure too where the guess goes far. A few collinear magnetic orders are tried wherever a moment survives, and the relaxation keeps the starting symmetry unless such an order lowers it. All this is at 0 K, for perfectly ordered crystals, without zero-point energy, spin–orbit coupling or a Hubbard U. VASP gives the energies, forces and stresses, and our own optimiser moves the atoms and the cell, with the stress corrected for the finite cutoff."}, "structure": {"cell": {"a": 12.153, "b": 25.003, "c": 12.731}, "sites": [["Sr", "16b", 0.11, 0.215, 0], ["Sr", "16b", 0.1211, 0.3802, 0.9814], ["V", "16b", 0.1071, 0.1312, 0.2573], ["Se", "16b", 0.1007, 0.0597, 0.9636], ["Se", "16b", 0.1077, 0.4525, 0.7262], ["Se", "16b", 0.1221, 0.0277, 0.5037], ["O", "8a", 0, 0, 0.4346], ["O", "16b", 0.018, 0.4261, 0.5377], ["O", "16b", 0.0307, 0.4066, 0.8003], ["O", "16b", 0.0414, 0.216, 0.5638], ["O", "16b", 0.0497, 0.0517, 0.8381], ["O", "16b", 0.0562, 0.1676, 0.1615], ["O", "16b", 0.0614, 0.0547, 0.6123], ["O", "16b", 0.0662, 0.1561, 0.4016], ["O", "16b", 0.0715, 0.2211, 0.8034], ["O", "16b", 0.0777, 0.3293, 0.4572], ["O", "16b", 0.0856, 0.3703, 0.1955]], "relaxed_in": "vdW-DF3-opt2", "starting_structure": "a measured one from the Crystallography Open Database", "before_relaxation": {"space_group": "Fdd2", "cell": {"a": 12.158, "b": 25.161, "c": 12.859}, "sites": [["Sr", "16b", 0.1094, 0.2143, 0], ["Sr", "16b", 0.1212, 0.3794, 0.9769], ["V", "16b", 0.1055, 0.1305, 0.2555], ["Se", "16b", 0.098, 0.061, 0.9578], ["Se", "16b", 0.1099, 0.4502, 0.7235], ["Se", "16b", 0.1206, 0.0255, 0.5062], ["O", "8a", 0, 0, 0.4412], ["O", "16b", 0.0166, 0.4251, 0.53], ["O", "16b", 0.0352, 0.4066, 0.7971], ["O", "16b", 0.0388, 0.2139, 0.5562], ["O", "16b", 0.0476, 0.0522, 0.8357], ["O", "16b", 0.0553, 0.1654, 0.1604], ["O", "16b", 0.0653, 0.0527, 0.6126], ["O", "16b", 0.0691, 0.1548, 0.3994], ["O", "16b", 0.0763, 0.2198, 0.8026], ["O", "16b", 0.0809, 0.3288, 0.4579], ["O", "16b", 0.0894, 0.3703, 0.1901]]}}, "values": {"volume_Å3_per_atom": 14.65, "density_g_per_cm3": 4.33, "formation_energy_eV_per_atom": -1.93, "band_gap_eV": 2.62, "least_direct_gap_eV": 2.62, "magnetic_order": "none"}, "measured": ["Measured at an unlisted temperature: a = 12.158 Å, b = 25.161 Å and c = 12.859 Å (Yeon et al., Inorganic Chemistry, 2011; COD 4327890). The relaxed volume is 1.7% smaller. In the measured cell, the relaxed fractional coordinates put every atom within 0.12 Å of its measured place. One Se atom's 3 nearest O in the measured crystal lie at a mean of 1.71 Å, and in the relaxed one the same atoms lie at a mean of 1.75 Å. Either the calculation or the measurement may be at fault, since published coordinates are often much less sure than the cell."], "notes_on_the_results": {"notes": ["Relaxed Sr₄V₂O₄(Se₂O₅)(SeO₃)₄: space group Fdd2, 66 atoms in the primitive cell, 14.65 Å³ per atom, 4.33 g/cm³", "Neighbours: Sr1 has 9 O (7 at 2.46 to 2.68 and 2 at 3.00 to 3.05 Å). Sr2 has 10 O (7 at 2.55 to 2.77 and 3 at 3.21 to 3.28 Å) [1 more O at 3.39 Å]. V has 5 O (2 at 1.64 to 1.65 and 3 at 1.93 to 2.00 Å, the nearest two 109° apart). Se1, Se2 and Se3 have 3 O at 1.69 to 1.86 Å [SeO₃ trigonal pyramid]. O1 has 2 Se at 1.86 Å (124° apart). O2 has 1 Se at 1.76 Å and 1 V at 1.93 Å (Se–O–V 131°). O3 and O8 have 1 Se at 1.76 Å, 1 V at 2.00 Å (Se–O–V 125 to 127°) and 1 Sr at 2.64 to 2.65 Å. O4 has 1 Se at 1.69 Å and 3 Sr (1 at 2.65, 1 at 3.21 and 1 at 3.28 Å). O5 and O11 have 1 Se at 1.72 to 1.73 Å and 3 Sr at 2.55 to 2.77 Å. O6 and O10 have 1 V at 1.64 to 1.65 Å and 1 Sr at 2.46 to 2.59 Å. O7 has 1 Se at 1.71 Å and 4 Sr (1 at 2.56 and 3 at 3.00 to 3.22 Å). O9 has 1 Se at 1.70 Å and 2 Sr at 2.55 Å. The shortest Sr–Se distance is 3.46 Å, Sr–Sr 3.83 Å and Sr–V 3.89 Å.", "DFT ends in this structure both from the starting structure and from a learned potential's guess.", "Formation energy: −1.930 eV per atom, from fcc Sr (space group Fm-3m), bcc V (space group Im-3m), trigonal Se (space group P3_121) and O₂ molecules.", "Magnetism: no moments survive from a start with parallel spins.", "Band gap (vdW-DF3-opt2): 2.62 eV, direct, at Γ. The conduction bands are as low at the zone-boundary point k = (0.5, 0.5, 0.5), to within 0.01 eV. Here k is in the reciprocal axes of the conventional cell."]}, "run_times": {"this_calculation": ["The learned potential PET-OMat, first guess at the structure, which DFT may not use (66 atoms): 19 s on 4 vCPUs (AMD EPYC).", "VASP, vdW-DF3-opt2 single point, 3 runs (66 atoms): from 11 min (9 k-points, spin-polarised, light settings) to 22 min (32 k-points) on 32 vCPUs (AMD EPYC), summing to 55 min.", "The learned potential PET-OMat, finite-difference Hessian to precondition DFT's relaxation, 2 runs (66 atoms): 36 to 38 s each on 4 vCPUs (AMD EPYC).", "VASP, vdW-DF3-opt2 relaxation, 2 runs (66 atoms, 9 k-points): 35 min (6 steps) and 54 min (8 steps) on 32 vCPUs (AMD EPYC).", "VASP, vdW-DF3-opt2 single point with band energies (66 atoms, 9 k-points, bands at 53 k-points): 42 min on 32 vCPUs (AMD EPYC).", "Together these used 100 vCPU-hours."]}}